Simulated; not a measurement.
{"formula": "BaSnO3", "space_group": "Pm-3m", "property": "the elastic constants, and the bulk, shear and Young's moduli", "method": {"name": "small strains, starting from the crystal as relaxed in r²SCAN+D4", "program": "our DFT code", "run_in": "r²SCAN+D4", "as_run": ["Our DFT code strained the relaxed crystal, in r²SCAN+D4."], "in_general": "The cell is strained slightly along each independent direction, its atoms are relaxed, and the elastic constants are read from the stresses, in the ground state's own method and magnetic order. The moduli are Hill's means for a dense polycrystal at 0 K. They say how a perfect crystal gives at first, and nothing of when it yields or breaks. Our DFT code, VASP or ABINIT gives the forces and stresses, and our own scripts fit the constants to them. Outside our DFT code they also relax the atoms, and they correct VASP's stress for its cutoff."}, "notes": ["Our DFT code strained the relaxed crystal, in r²SCAN+D4."], "structure": {"cell": {"a": 4.123}, "sites": [["Ba", "1a", 0, 0, 0], ["Sn", "1b", 0.5, 0.5, 0.5], ["O", "3c", 0, 0.5, 0.5]], "relaxed_in": "r²SCAN+D4", "starting_structure": "a measured one from the Crystallography Open Database"}, "values": {"bulk_modulus_in_GPa": 161, "shear_modulus_in_GPa": 104, "Young's_modulus_in_GPa": 258}, "notes_on_the_results": {"notes": ["Elastic constants in GPa (atoms relaxed under strains of about 1%): C₁₁ = 299, C₁₂ = 92.6, C₄₄ = 105.", "A polycrystal, by Hill's mean: bulk modulus 161 GPa, shear modulus 104 GPa, Young's modulus 258 GPa, Poisson's ratio 0.23.", "A scan of these strained cells with the program dftd4 found no sharp step in D4."]}, "run_times": {"this_calculation": ["Our DFT code, r²SCAN+D4 relaxation in a fixed cell for the elastic constants, 3 runs (5 atoms, 256 k-points, 1 step): 4 to 8 s each on 4 vCPUs (Intel Xeon), summing to 20 s.", "dftd4, D4 dispersion coefficients under strain (5 atoms): 1 s on 4 vCPUs (AMD EPYC).", "Together these used 84 vCPU-seconds."]}}